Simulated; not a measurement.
{"formula": "MnFeAl2", "space_group": "Cmmm", "property": "orbital make-up of the electronic states", "method": {"name": "r²SCAN, with Löwdin's projections of the states", "program": "our DFT code", "known_error": "In our tests on 61 crystals, our DFT code and VASP agreed within 0.05 eV on a centre and 1 point on a share nine times in ten, but another choice of orbitals often changes a share by 10 to 60% of itself, and typically moves a centre by 0.1 eV, or by 0.3 for an early metal's d and 0.7 for a metal's p."}, "notes": ["Our DFT code projects the states on free atoms' orbitals, made orthogonal by Löwdin's method, and our own script averages over energy, so counts and shares are approximate.", "A shell's centre is the mean energy of the middle 80% of its filled states, over all its element's atoms, and its marks are the means around their 10% and 90% points. Its count includes its share of the bonds, so a formally empty shell has one too.", "Energies are from the Fermi level, and states are counted down to −12 eV, or −17 for Al 3p. A shell may have gaps between its marks, so its centre is a mean and needn't be a level. Weight in a distant band can pull a mark far out, and the centre too.", "Densities of states are of both spins, and are converged to about 5%, except beside narrow peaks and in dips. Those at the Fermi level are averaged over about 0.1 eV, so beside a steep edge they take in its tail.", "The rest of the states lies in shells that aren't named, such as most elements' outer s, or in no orbital, as between the atoms. Most metals' empty p shells aren't projected on, so their neighbours' counts and shares take in part of that weight.", "The remaining notes are on the crystal's structure and ground state.", "r²SCAN puts the magnetic metals Cr, Fe and Co too low in energy beside many of their compounds, so one that has been made can seem unstable, most of all where that element is among its competing phases.", "r²SCAN can give a metal moments that are too large, or that the real one lacks, and can choose the wrong order."], "structure": {"cell": {"a": 5.383, "b": 7.343, "c": 2.707}, "sites": [["Mn", "2a", 0, 0, 0], ["Fe", "2b", 0.5, 0, 0], ["Al", "4f", 0.25, 0.25, 0.5]], "relaxed_in": "r²SCAN", "starting_structure": "a calculated one from the Alexandria database"}, "values": {"filled_shells": {"Mn 3d": {"electrons_per_atom": 5.8, "centre_eV": -2.42, "lower_mark_eV": -4.3, "upper_mark_eV": -0.8}, "Fe 3d": {"electrons_per_atom": 6.8, "centre_eV": -2.59, "lower_mark_eV": -4.4, "upper_mark_eV": -0.8}, "Al 3p": {"electrons_per_atom": 2.5, "centre_eV": -3.86, "lower_mark_eV": -7.8, "upper_mark_eV": -0.9}}, "states_at_the_fermi_level_per_eV_per_atom": 0.38, "mean_states_per_eV_per_atom_in_ranges_from_the_fermi_level": {"−1.5 to 0 eV": 0.66, "−0.3 to 0 eV": 0.57, "0 to 0.3 eV": 0.32, "0 to 1.5 eV": 0.52}, "shares_at_the_fermi_level_percent": {"Fe 3d": 34, "Mn 3d": 31, "Al 3p": 26, "the rest": 8}, "states_at_the_fermi_level_per_eV_per_atom_of_its_element": {"Mn 3d": 0.47, "Fe 3d": 0.52, "Al 3p": 0.2}}, "ground_state": {"method": "r²SCAN", "program": "our DFT code", "energy_above_hull_meV_per_atom": 4, "magnetic_order": "antiferromagnetic"}, "notes_on_the_results": {"notes": ["Within 1.5 eV of the Fermi level the density of states, per eV and atom and averaged over about 0.1 eV, is highest (1.02) at the upper end of that range. Within 1.5 eV of the Fermi level it is lowest (0.30) at +0.15 eV."]}, "run_times": {"this_property": ["Our DFT code, r²SCAN single point with density of states (8 atoms, 455 k-points, 2,592-point k-mesh for the density of states, spin-polarised): 27 s on 16 vCPUs (AMD EPYC)."]}}